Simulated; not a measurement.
{"formula": "La2MgCu3Ge4", "space_group": "P-4m2", "property": "optical response and colour of a metal", "method": {"name": "r²SCAN", "program": "dft", "known_error": "In our tests on 21 metals, its reflectance near 633 nm missed the measured one by 4 percentage points in the median, but by 19 to 28 in copper, TiN and AuAl₂, and in an earlier test by 38 in VN."}, "notes": ["The spectrum is that of independent particles, without local fields or spin–orbit coupling. The free electrons' damping isn't calculated, but taken as 0.1 eV. The transitions between bands are smeared by 0.1 eV, and their lifetimes, which would smooth peaks and dips, are left out.", "A reflectance is a flat surface's at normal incidence, and the colour is that of its mirror reflection in daylight. They and ε are means over polarisations. The film is free-standing and has that mean ε, and the sunlight is AM1.5G. The sphere is far smaller than the wavelength, and a value for a range is a mean over photon energy.", "r²SCAN puts the filled d bands of Cu too high, so any transitions from them begin too low, in a true metal by some tenths of an eV. r²SCAN misplaces the f levels of La, so the transitions from or to them are unreliable.", "The lowest plasmon is taken as the first energy at which ε₁ rises through zero with an ε₂ under 2, or under 5 if that zero is sharp. The strongest peak of energy loss can lie far higher. Over 8 eV ε₁ often grazes zero, so the plasmon can be many eV wide, and another zero could have counted. Its energy hasn't been tested against measurement."], "structure": {"cell": {"a": 4.281, "c": 10.405}, "sites": [["La", "2g", 0, 0.5, 0.2607], ["Mg", "1a", 0, 0, 0], ["Cu", "1b", 0.5, 0.5, 0], ["Cu", "2g", 0, 0.5, 0.6203], ["Ge", "1c", 0.5, 0.5, 0.5], ["Ge", "1d", 0, 0, 0.5], ["Ge", "2g", 0, 0.5, 0.854]], "relaxed_in": "r²SCAN", "starting_structure": "a calculated one from the Alexandria database"}, "values": {"unscreened_plasma_energy_of_free_electrons_eV": 3.65, "least_unscreened_plasma_energy_over_polarisations_eV": 2.76, "polarisation_of_plasmon_and_onset": "across c", "lowest_plasmon_eV": 14.24, "interband_onset_eV": null, "reflectance_percent": {"450 nm": 51, "550 nm": 51, "633 nm": 52, "650 nm": 53}, "permittivity_at_633_nm": {"ε1": 2.3, "ε2": 20}, "interband_ε2": {"0.5 eV": 84, "0.75 eV": 36, "1 eV": 16, "1.25 eV": 14, "1.5 eV": 18, "2 eV": 19, "3 eV": 15, "5 eV": 8.0}, "colour_CIELAB": {"L*": 77, "a*": 0, "b*": 0, "C*": 1}, "sunlight_absorbed_by_an_opaque_piece_percent": 45, "daylight_through_a_10_nm_film_percent": 24, "width_of_hyperbolic_range_eV": 0.0, "absorption_of_a_small_sphere_in_water_um2_per_um3": {"400 to 700 nm": 14, "700 to 1350 nm": 6.8}, "mean_interband_ε2_from_800_to_2500_nm": 28}, "ground_state": {"method": "r²SCAN", "program": "dft", "energy_above_hull_meV_per_atom": 32, "magnetic_order": "none"}, "notes_on_the_results": {"notes": ["The free electrons' plasma energy is 3.65 eV (4.0 across c and 2.8 along c). The plasmon is given for light polarised across c, where the crystal conducts best. That polarisation's ε₁ first rises through zero at 1.31 eV, but with an ε₂ of 13 that is too damped to count as a plasmon. The lowest zero that is sharp, or has little loss, is the plasmon at 14.24 eV.", "Up to 8 eV, the mean ε₂ of the transitions between bands has a local peak of 22 at 1.8 eV. For light polarised across c, the ε₂ of the transitions between bands is already over 1 at 0.3 eV, the lowest energy that is looked at, so no onset is given. A clear window, in which it stays under 1 just above the plasmon, is looked for only where the plasmon lies under 5 eV.", "At 633 nm, depending on the polarisation, it reflects 51% across c and 53% along c, a contrast of 2 points.", "Between 0.5 and 5 eV, a small sphere of it in water absorbs with its most prominent peak at 1.23 eV, where its cross-section for each volume is 8.8 μm² per μm³ and ε is −3.4 + 13i for the polarisation that absorbs most. By 5 eV that cross-section has risen further, to 63. The sphere's plasmon needs ε₁ near −3.5 and a small ε₂.", "From 2.66 eV to 3.36 eV, ε₁ is negative for one polarisation and positive for another, and that is the widest of several such stretches. But to count as hyperbolic it has to be larger in size than ε₂ in both, and no such range is 0.05 eV wide. Within that stretch it comes nearest at 2.99 eV, where ε is −1.5 + 16i across c and 1.4 + 14i along c."]}, "run_times": {"this_property": ["r²SCAN single point with independent-particle optics (10 atoms, 294 k-points, 147-point k-mesh for the optics, 153 bands, k·p interpolation between the k-points): 1.9 min on 4 vCPUs (AMD EPYC)."]}}